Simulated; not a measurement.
{"formula": "Cu4O3", "space_group": "I4_1/amd", "property": "magnetic ordering temperature, exchange couplings and magnons", "method": {"name": "r²SCAN linear response, with a classical Monte Carlo", "program": "The DFT code and UppASD 6.0.2"}, "notes": ["These values belong to the calculated collinear order, which may well not be the real one, and another order would have others.", "The spins are turned slightly, with all the electrons free to relax, and the energy is mapped on E = −Σ J e·e over pairs of unit vectors, so a positive J favours parallel spins.", "The model leaves out anisotropy, which can hold a collinear order against a small gain.", "The Curie–Weiss temperature is much rougher than an ordering temperature, and can have the wrong sign where couplings compete.", "A coupling's neighbours are the number of such pairs that an atom of its first site has, on average.", "With the same couplings, quantum spins S would have mean-field and Curie–Weiss temperatures (S + 1)/S times as large as these classical ones.", "An element's sites are numbered as they come in the structure.", "The remaining notes are on the crystal's structure and ground state.", "r²SCAN binds monovalent Cu in oxides too weakly against divalent Cu and the metal, by about 0.1 eV for each Cu atom in our test against measurement. So it makes Cu₂O unstable against CuO and Cu, though the real one is stable.", "r²SCAN can choose the wrong magnetic order, or give one to a crystal that really has none."], "caution": "Some of these results are doubtful; see the notes after them.", "structure": {"origin_choice": 2, "cell": {"a": 5.799, "c": 9.845}, "sites": [["Cu", "8c", 0, 0, 0], ["Cu", "8d", 0, 0, 0.5], ["O", "4a", 0, 0.75, 0.125], ["O", "8e", 0, 0.25, 0.1366]], "relaxed_in": "r²SCAN", "starting_structure": "a measured one from the Crystallography Open Database"}, "values": {"neel_temperature_K": null, "mean_field_temperature_K": null, "curie_weiss_temperature_K": -99, "model_keeps_the_order": false, "magnon_bandwidth_meV": null, "mean_spins_with_what_they_induce_μB": {"Cu1": 0.88}, "chief_couplings": [{"pair": "Cu1–Cu1", "distance_Å": 2.9, "neighbours": 1, "spins": "opposed", "J_meV": -6.31}, {"pair": "Cu1–Cu1", "distance_Å": 2.9, "neighbours": 1, "spins": "parallel", "J_meV": -2.48}, {"pair": "Cu1–Cu1", "distance_Å": 3.2, "neighbours": 1, "spins": "opposed", "J_meV": -3.01}, {"pair": "Cu1–Cu1", "distance_Å": 3.2, "neighbours": 3, "spins": "67% opposed", "J_meV": -1.51}, {"pair": "Cu1–Cu1", "distance_Å": 5.2, "neighbours": 8, "spins": "25% opposed", "J_meV": {"from": 0.04, "to": 0.42}}, {"pair": "Cu1–Cu1", "distance_Å": 5.71, "neighbours": 4, "spins": "half opposed", "J_meV": -0.84}, {"pair": "Cu1–Cu1", "distance_Å": 5.8, "neighbours": 2, "spins": "opposed", "J_meV": -4.73}, {"pair": "Cu1–Cu1", "distance_Å": 5.8, "neighbours": 2, "spins": "opposed", "J_meV": 0.03}, {"pair": "Cu1–Cu1", "distance_Å": 6.41, "neighbours": 2, "spins": "opposed", "J_meV": 0.38}, {"pair": "Cu1–Cu1", "distance_Å": 6.41, "neighbours": 2, "spins": "parallel", "J_meV": 0.19}, {"pair": "Cu1–Cu1", "distance_Å": 6.41, "neighbours": 4, "spins": "half opposed", "J_meV": 0.01}, {"pair": "Cu1–Cu1", "distance_Å": 8.69, "neighbours": 1, "spins": "parallel", "J_meV": 0.42}, {"pair": "Cu1–Cu1", "distance_Å": 8.69, "neighbours": 9, "spins": "33% opposed", "J_meV": -0.01}]}, "measured": ["The measured magnetic order is antiferromagnetic, noncollinear, with k = (1/2, 1/2, 1/2), at low temperature (quoted by Inosov, arXiv:1806.10967, 2018).", "The measured Néel temperature is about 40 K (quoted by Inosov, arXiv:1806.10967, 2018).", "A real order can be non-collinear, or repeat over a longer distance than any of the few arrangements that are calculated."], "ground_state": {"method": "r²SCAN", "program": "dft", "energy_above_hull_meV_per_atom": 13, "magnetic_order": "antiferromagnetic"}, "notes_on_the_results": {"notes": ["In this calculation it is an insulator. The moment on O2 (0.15 μB) counts as induced, and not as a spin. Induced moments are by Hirshfeld's partitioning.", "All of one atom's couplings add up to: Cu1 +19.4 meV. In such a sum each counts as positive where it favours this order. The model fades them out between 7 and 14 Å, and each sum is of the faded ones, though the chief couplings are given whole. Pairs that the crystal's symmetry relates have different couplings in this order, which no Heisenberg model on a rigid lattice would give. One cause may be that the order strains the cell, so that the pairs' lengths differ from those listed by up to 0.03 Å. The couplings are therefore averaged for all but the magnons, and then add up to: Cu1 +14.1 meV. In the model, parallel spins lie 20 meV per spin above this order, with the structure held.", "Cooled in UppASD, the model ends in a spiral or canted state, 0.54 meV per spin below this order. That gain is 7.1% of the cooled state's energy. In that state the Cu1–Cu1 pairs at 2.90 Å that are parallel in this order have a mean cosine of −0.26, and the Cu1–Cu1 pairs at 2.90 Å that are opposed in this order have a mean cosine of −0.26.", "In a classical Monte Carlo (UppASD) the cooled state orders at 27 K, against 59 K in mean field. Since that state isn't the collinear order that was calculated, neither of its temperatures is given as a value. Couplings from small turns may not hold so far from the calculated order, so they suggest only that turning some spins would lower it.", "The response is on a k-mesh of 108 points, with a smearing of 0.05 eV.", "On Cu, r²SCAN's magnons are probably too high, as Sr₂CuO₂Cl₂'s are by nearly half.", "The remaining notes are on the crystal's structure and ground state.", "In its magnetic order, a distortion strains the crystal by up to 0.4% and shifts atoms by up to 0.02 Å, which is averaged out in the structure that is given.", "Without a U, the gap in r²SCAN of a compound with moments on an open d shell can be several times too narrow."]}, "run_times": {"this_property": ["r²SCAN single point (28 atoms, 60 k-points, spin-polarised, light settings): 32 s on 16 vCPUs (AMD EPYC).", "r²SCAN single point with exchange couplings (28 atoms, 108 k-points, spin-polarised): 5.4 min on 16 vCPUs (Intel Xeon).", "UppASD, classical Heisenberg Monte Carlo temperature scan with the model's ground state and spin waves (8 spins and 1,104 couplings per cell, supercells of some thousands of spins): 2.4 min on 2 vCPUs (AMD EPYC).", "Together these used 1.7 vCPU-hours."]}}